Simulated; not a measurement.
{"formula": "Zn2In2S5", "space_group": "R3m", "property": "relaxed structure and ground state", "method": {"name": "MS2", "program": "VASP 6.6.1", "in_general": "The crystal is relaxed with density functional theory in VASP, a plane-wave PAW code, using MS2, a meta-GGA functional, with spin. DFT starts from a learned potential's guess (PET-MAD or PET-OMat) where that lies near the starting structure, and from the starting structure too where the guess goes far. A few collinear magnetic orders are tried wherever a moment survives, and the relaxation keeps the starting symmetry unless such an order lowers it. All this is at 0 K, for perfectly ordered crystals, without zero-point energy, spin–orbit coupling, a Hubbard U or long-range dispersion forces. VASP gives the energies, forces and stresses, and our own optimiser moves the atoms and the cell, with the stress corrected for the finite cutoff. In our tests, runs on one structure settled in states up to 0.17 eV per atom apart, and volumes were up to 8% too small."}, "values": {"volume_Å3_per_atom": 21.99, "density_g_per_cm3": 4.37, "formation_energy_eV_per_atom": -0.638, "band_gap_eV": 0.21, "least_direct_gap_eV": 0.21, "magnetic_order": "none"}, "structure": {"cell": {"a": 3.871, "c": 45.759}, "sites": [["Zn", "3a", 0, 0, 0], ["Zn", "3a", 0, 0, 0.1695], ["In", "3a", 0, 0, 0.4067], ["In", "3a", 0, 0, 0.5854], ["S", "3a", 0, 0, 0.0959], ["S", "3a", 0, 0, 0.2239], ["S", "3a", 0, 0, 0.3522], ["S", "3a", 0, 0, 0.4894], ["S", "3a", 0, 0, 0.9512]], "relaxed_in": "MS2", "starting_structure": "a calculated one from the Materials Project", "before_relaxation": {"space_group": "R3m", "cell": {"a": 3.922, "c": 46.897}, "sites": [["Zn", "3a", 0, 0, 0], ["Zn", "3a", 0, 0, 0.1711], ["In", "3a", 0, 0, 0.4051], ["In", "3a", 0, 0, 0.5868], ["S", "3a", 0, 0, 0.094], ["S", "3a", 0, 0, 0.2259], ["S", "3a", 0, 0, 0.3517], ["S", "3a", 0, 0, 0.4911], ["S", "3a", 0, 0, 0.9521]]}}, "notes_on_the_results": {"notes": ["Relaxed Zn₂In₂S₅: space group R3m, 9 atoms in the primitive cell, 21.99 Å³ per atom, 4.37 g/cm³", "Neighbours: Zn1 and Zn2 have 4 S at 2.23 to 2.49 Å [ZnS₄ tetrahedron, angles 105 to 113°]. In1 has 4 S (3 at 2.46 and 1 at 2.49 Å) [InS₄ tetrahedron, angles 104 to 115°]. In2 has 6 S (3 at 2.58 and 3 at 2.69 Å) [InS₆ octahedron, angles 85 to 97°]. S1 has 3 In at 2.46 Å. S2 and S5 have 1 Zn at 2.23 to 2.49 Å and 3 In at 2.58 to 2.69 Å. S3 has 3 Zn at 2.40 Å and 1 In at 2.49 Å. S4 has 3 Zn at 2.32 Å. The shortest Zn–Zn distance is 3.87 Å and In–In 3.87 Å.", "The strongest bonds, judged by their lengths, form layers, and the shortest contact between those is Zn–S at 3.37 Å.", "Formation energy: −0.638 eV per atom, from hcp Zn (space group P6_3/mmc), tetragonal In (space group I4/mmm) and orthorhombic S₈ (space group Fddd).", "Magnetism: no moments survive from a start with parallel spins.", "Band gap (MS2): 0.21 eV, direct, at Γ. The valence bands are as high at the zone-boundary point k = (0, 0, 1.5), to within 0.01 eV. Here k is in the reciprocal axes of the conventional cell."]}, "run_times": {"this_calculation": ["VASP, MS2 single point, 2 runs (9 atoms): 4.0 min (25 k-points, spin-polarised, light settings) and 4.5 min (128 k-points) on 4 vCPUs.", "The learned potential PET-OMat, finite-difference Hessian to precondition DFT's relaxation, 2 runs (9 atoms): 12 to 13 s each on 4 vCPUs (AMD EPYC).", "VASP, MS2 relaxation, 2 runs (9 atoms): 4.6 min (121 k-points, 3 steps) and 5.4 min (64 k-points, 4 steps) on 16 vCPUs.", "VASP, MS2 single point with band energies (9 atoms, 121 k-points, bands at 101 k-points): 5.2 min on 16 vCPUs (AMD EPYC).", "Together these used 4.7 vCPU-hours."]}}